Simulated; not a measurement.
{"formula": "Sr3B2S6", "space_group": "C2/m", "property": "effective masses", "method": {"name": "r²SCAN without spin–orbit coupling or phonons, as the bare bands' conductivity masses, averaged over each edge's carriers at 300 K", "program": "The DFT code and BoltzTraP2 26.3.1", "known_error": "In our tests against HSE06 with spin–orbit coupling, r²SCAN's mean masses were 8% off for the electrons of 12 semiconductors and 13% off for the holes of nine, which were mostly too light."}, "notes": ["A carrier's mass is the harmonic mean over directions.", "The distance to the next band is the least at one k-point, among the states within 0.1 eV of the edge.", "Values are capped at 50 mₑ. A heavier mass is only rough, and the interpolation's noise can make it far too light.", "Coordinates of k are in the reciprocal axes of the conventional cell.", "The remaining notes are on the crystal's structure and ground state.", "The gap in r²SCAN is typically 20 to 30% too narrow, by our tests."], "caution": "The crystal's structure or ground state is in some doubt; see the notes after the results.", "values": {"electron_mass_mₑ": 1.1, "electron_masses_by_direction_mₑ": {"along b": 0.71, "at 27° from [101]": 1.0, "along [10−1]": 2.8}, "electron_density_of_states_mass_mₑ": 1.7, "effective_density_of_conduction_states_at_300_K_per_cm3": 5.6e+19, "conduction_bottom_at": "near k = (0.22, 0, −0.44)", "distance_to_the_next_conduction_band_eV": 0.22, "hole_mass_mₑ": 0.67, "hole_masses_by_direction_mₑ": {"along a": 0.41, "along b": 0.49, "normal to the ab plane": "over 50"}, "hole_density_of_states_mass_mₑ": 1.3, "effective_density_of_valence_states_at_300_K_per_cm3": 3.5e+19, "valence_top_at": "zone-boundary point k = (1, 0, −0.5)", "distance_to_the_next_valence_band_eV": 0.14}, "structure": {"cell": {"a": 7.123, "b": 6.491, "c": 11.605, "beta": 100.73}, "sites": [["Sr", "2a", 0, 0, 0], ["Sr", "4i", 0.1759, 0, 0.3513], ["B", "4i", 0.2511, 0, 0.761], ["S", "4i", 0.3053, 0, 0.6111], ["S", "8j", 0.1969, 0.2382, 0.8274]], "relaxed_in": "r²SCAN", "starting_structure": "a calculated one from the Alexandria database"}, "ground_state": {"method": "r²SCAN", "program": "dft", "energy_above_hull_meV_per_atom": 85, "magnetic_order": "none"}, "notes_on_the_results": {"notes": ["Holes, whose edge lies at the zone-boundary point k = (1, 0, −0.5): 0.41 mₑ along a, 0.49 along b and 78 normal to the ab plane, with a harmonic mean of 0.67. Their density-of-states mass, with all bands and valleys, is 1.26 mₑ. At the edge's own wavevector, the next band lies 0.20 eV lower. Among the states within 0.1 eV of the edge, that vertical distance falls to about 0.14 eV.", "The remaining notes are on the crystal's structure and ground state.", "The crystal lies 85 meV per atom above another structure of this formula, a measured one (COD 1510829) in space group C2/c."]}, "run_times": {"this_property": ["r²SCAN single point with band energies, 5 runs (11 atoms, 36 k-points): from 5 s (bands at 70 k-points) to 12 s (bands at 320 k-points) on 16 vCPUs (AMD EPYC), summing to 46 s.", "r²SCAN single point with band energies (11 atoms, 36 k-points, bands at 1 k-point): 5 s on 4 vCPUs (Intel Xeon).", "BoltzTraP2, band interpolation and Boltzmann transport (11 atoms, 5 bands, 566 irreducible k-points): 6 s on 4 vCPUs (AMD EPYC).", "Together these used 13 vCPU-minutes."]}}